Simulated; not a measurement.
{"formula": "Cs2KAsCl6", "space_group": "Fm-3m", "property": "orbital make-up of the electronic states", "method": {"name": "r²SCAN+rVV10, with Löwdin's projections of the states", "program": "our DFT code", "known_error": "In our tests on 61 crystals, our DFT code and VASP agreed within 0.05 eV on a centre and 1 point on a share nine times in ten, but another choice of orbitals often changes a share by 10 to 60% of itself, and typically moves a centre by 0.1 eV, or by 0.3 for an early metal's d and 0.7 for a metal's p."}, "notes": ["Our DFT code projects the states on free atoms' orbitals, made orthogonal by Löwdin's method, and our own script averages over energy, so counts and shares are approximate.", "A shell's centre is the mean energy of the middle 80% of its filled states, over all its element's atoms, and its marks are the means around their 10% and 90% points. Its count includes its share of the bonds, so a formally empty shell has one too.", "Energies are from the valence-band top, and states are counted down to −17 eV. A shell may have gaps between its marks, so its centre is a mean and needn't be a level. Weight in a distant band can pull a mark far out, and the centre too.", "The shares of the highest filled and the lowest empty state are means over any states that are degenerate with them. Those within 0.3 eV can differ, since a flatter band nearby can outweigh that state.", "The rest of the states lies in shells that aren't named, such as most elements' outer s, or in no orbital, as between the atoms. Most metals' empty p shells aren't projected on, so their neighbours' counts and shares take in part of that weight.", "The empty d shell of Cs isn't projected on, so the other atoms' shares take in part of that weight.", "These states are calculated without spin–orbit coupling, which would split Cs 5p.", "The remaining notes are on the crystal's structure and ground state.", "The gap of a halide in r²SCAN+rVV10 is typically 25 to 35% too narrow, by our tests."], "values": {"filled_shells": {"Cs 5p": {"electrons_per_atom": 6.0, "centre_eV": -6.88, "lower_mark_eV": -6.9, "upper_mark_eV": -6.8}, "K 3p": {"electrons_per_atom": 6.0, "centre_eV": -11.92, "lower_mark_eV": -12.1, "upper_mark_eV": -11.9}, "As 4s": {"electrons_per_atom": 2.0, "centre_eV": -8.85, "lower_mark_eV": -15.2, "upper_mark_eV": -0.1}, "As 4p": {"electrons_per_atom": 2.2, "centre_eV": null, "lower_mark_eV": null, "upper_mark_eV": -4.0}, "Cl 3p": {"electrons_per_atom": 5.6, "centre_eV": -1.87, "lower_mark_eV": -3.7, "upper_mark_eV": -1.0}}, "shares_within_0.3_eV_of_the_valence_band_top_percent": {"Cl 3p": 76, "As 4s": 21, "the rest": 3}, "shares_within_0.3_eV_of_the_conduction_band_bottom_percent": {"As 4p": 55, "Cl 3p": 24, "the rest": 21}, "shares_of_the_highest_filled_state_percent": {"Cl 3p": 77, "As 4s": 21, "the rest": 2}, "shares_of_the_lowest_empty_state_percent": {"As 4p": 54, "Cl 3p": 20, "the rest": 26}}, "structure": {"cell": {"a": 10.813}, "sites": [["Cs", "8c", 0.25, 0.25, 0.25], ["K", "4a", 0, 0, 0], ["As", "4b", 0.5, 0.5, 0.5], ["Cl", "24e", 0.2701, 0, 0]], "relaxed_in": "r²SCAN+rVV10", "starting_structure": "a calculated one from the Open Quantum Materials Database"}, "ground_state": {"method": "r²SCAN+rVV10", "program": "our DFT code", "energy_above_hull_meV_per_atom": 32, "magnetic_order": "none"}, "notes_on_the_results": {"notes": ["Part of As 4p lies far down, among the s bands, which pull its lower mark down to −14.4 eV, and can pull its centre too, which comes out at −5.36 eV, so neither is given as a value.", "The highest energy at which Cs 5p holds most of the states is −6.78 eV, and the next band begins 2.40 eV above that. The highest energy at which K 3p holds most of the states is −11.83 eV, and the next band begins 2.10 eV above that."]}, "run_times": {"this_property": ["Our DFT code, r²SCAN+rVV10 single point with density of states (10 atoms, 4×4×4 k-mesh, 9×9×9 k-mesh for the density of states): 7 s on 16 vCPUs (Intel Xeon)."]}}